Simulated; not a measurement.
{"formula": "MnInAlSe4", "space_group": "I-4", "property": "surface energy and band edges", "of": {"face": "(1 0 1)", "terminations": ["Se, with Mn at 0.55 Å, Se at 1.08 Å and Al at 1.84 Å beneath it as cut", "Se, with In at 0.60 Å, Se at 1.18 Å and Al at 1.88 Å beneath it as cut"]}, "method": {"name": "r²SCAN+rVV10 on a slab", "program": "dft"}, "notes": ["The cut breaks 2.8 In–Se (2.60 Å) and 2.8 Mn–Se (2.53 Å) bonds per nm², for the two new faces together.", "The slab's two sides differ, so its energy and stress are their means, and any pair of numbers is in the order of the terminations.", "The slab is bare and stoichiometric. A learned potential (PET-OMat) chose its cut.", "The remaining notes are on the crystal's structure and ground state.", "Without a U, the gap in r²SCAN+rVV10 of a compound with moments on an open d shell can be several times too narrow.", "r²SCAN+rVV10 can choose the wrong magnetic order, or give one to a crystal that really has none."], "caution": "Some of these results are doubtful; see the notes after them.", "structure": {"cell": {"a": 5.818, "c": 10.932}, "sites": [["Mn", "2a", 0, 0, 0], ["In", "2b", 0, 0, 0.5], ["Al", "2c", 0, 0.5, 0.25], ["Se", "8g", 0.2473, 0.2433, 0.1401]], "relaxed_in": "r²SCAN+rVV10", "starting_structure": "a calculated one, made by putting other elements into a structure from the Materials Project or the Crystallography Open Database and relaxing it with the learned potential PET-OMat", "slab": {"atoms": 28, "thickness_A": 20.5, "surface_cell": {"a": 5.82, "b": 6.84, "gamma": 64.8}}}, "values": {"mean_surface_energy_J_per_m2": null, "ionisation_energy_eV": null, "electron_affinity_eV": null}, "ground_state": {"method": "r²SCAN+rVV10", "program": "dft", "energy_above_hull_meV_per_atom": 0, "magnetic_order": "antiferromagnetic"}, "notes_on_the_results": {"notes": ["As cut, the slab has an electric field inside, from a polar cut or from charge that passes between its sides, and it wasn't relaxed. Another termination of this face needn't have one. Such a field tilts a slab's levels, and makes its energy depend on its thickness. So its figures are unreliable, and none is given as a value."], "on_the_method": {"known_error": "None applies, since it gives no value."}}, "run_times": {"this_property": ["The learned potential PET-OMat, first guess at the structure, which DFT may not use (14 atoms): 13 s on 4 vCPUs (AMD EPYC).", "The learned potential PET-OMat, screening and relaxations of candidate slabs, 5 runs (at most 96 atoms): from 59 s (1 face) to 5.6 min (13 faces) on 16 vCPUs (AMD EPYC), summing to 11 min.", "r²SCAN+rVV10 single point, 27 runs (spin-polarised): from 11 s (14 atoms, 36 k-points) to 27 min (84 atoms, 30 k-points, cell with vacuum) on 16 vCPUs, summing to 3.0 h.", "r²SCAN+rVV10 single point (84 atoms, 36 k-points, spin-polarised, cell with vacuum): 12 min on 32 vCPUs (AMD EPYC).", "r²SCAN+rVV10 relaxation in a fixed cell, 2 runs (4 k-points, spin-polarised, cell with vacuum): 3.6 min (84 atoms, 7 steps) and 4.0 min (56 atoms, 8 steps) on 16 vCPUs (Intel Xeon).", "r²SCAN+rVV10 single point with band energies, 2 runs (spin-polarised): 16 s (14 atoms, 24 k-points, bands at 1 k-point) and 13 min (84 atoms, 9 k-points, bands at 14 k-points, cell with vacuum) on 16 vCPUs (Intel Xeon).", "HSE06 single point with band energies (14 atoms, 24 k-points, bands at 3 k-points, spin-polarised): 1.7 min on 16 vCPUs (Intel Xeon).", "HSE06 single point (56 atoms, 4 k-points, spin-polarised, cell with vacuum): 19 min on 16 vCPUs (Intel Xeon).", "Together these used 69 vCPU-hours.", "These runs were for 8 cuts of its faces together."]}}